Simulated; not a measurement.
{"formula": "PbHgMnCl6", "space_group": "P-31c", "property": "effective masses", "method": {"name": "r²SCAN+U+rVV10 without spin–orbit coupling or phonons, as the bare bands' conductivity masses, averaged over each edge's carriers at 300 K", "program": "The DFT code and BoltzTraP2 26.3.1", "known_error": "We have no test on magnets, whose masses depend strongly on the functional and the U."}, "notes": ["A carrier's mass is the harmonic mean over directions.", "The distance to the next band is the least at one k-point, among the states within 0.1 eV of the edge.", "The masses are averaged over magnetic domains.", "Spin–orbit coupling on its heavy atoms can change the masses markedly.", "The moments are held in their order, which a real crystal may have lost at 300 K. Another order, even of nearly the same energy, can halve or double a heavy mass.", "These masses can depend strongly on the U, and with the same U two codes differed by a quarter in one of our tests. Real carriers in such a crystal may hop as small polarons, which are left out.", "The remaining notes are on the crystal's structure and ground state.", "In our tests on five chlorides and bromides, the gap in r²SCAN with a U was up to 1.5 eV too narrow.", "With spin–orbit coupling a gap in r²SCAN+U+rVV10 is usually too narrow, so it needn't be nearer the real one than the gap without.", "r²SCAN+U+rVV10 can choose the wrong magnetic order, or give one to a crystal that really has none."], "caution": "The crystal's structure or ground state is in some doubt; see the notes after the results.", "values": {"electron_mass_mₑ": 1.7, "electron_masses_by_direction_mₑ": {"in the ab plane": 1.8, "along c": 1.6}, "electron_density_of_states_mass_mₑ": 3.2, "effective_density_of_conduction_states_at_300_K_per_cm3": 1.4e+20, "distance_to_the_next_conduction_band_of_its_spin_eV": 0.0, "hole_mass_mₑ": 1.9, "hole_masses_by_direction_mₑ": {"in the ab plane": 2.0, "along c": 1.7}, "hole_density_of_states_mass_mₑ": 3.2, "effective_density_of_valence_states_at_300_K_per_cm3": 1.4e+20, "distance_to_the_next_valence_band_of_its_spin_eV": 0.07}, "structure": {"cell": {"a": 6.685, "c": 12.315}, "sites": [["Pb", "2b", 0, 0, 0], ["Hg", "2c", "1/3", "2/3", 0.25], ["Mn", "2d", "2/3", "1/3", 0.25], ["Cl", "12i", 0.015, 0.3664, 0.6309]], "relaxed_in": "r²SCAN+U+rVV10 (U = 1.7 eV on Mn)", "starting_structure": "a calculated one from the Alexandria database"}, "ground_state": {"method": "r²SCAN+U+rVV10", "program": "dft", "energy_above_hull_meV_per_atom": 38, "magnetic_order": "antiferromagnetic"}, "notes_on_the_results": {"notes": ["The magnetic cell is twice as large as the crystal's primitive cell. That folds the bands, so the next band can be the same one, brought from another wavevector.", "The remaining notes are on the crystal's structure and ground state.", "The ground state's band edges weren't searched for again with spin–orbit coupling, so its gap with that may be too wide."]}, "run_times": {"this_property": ["r²SCAN+U+rVV10 single point with band energies, 10 runs (36 atoms, 54 k-points, spin-polarised): from 55 s (bands at 1 k-point) to 6.9 min (bands at 160 k-points) on 16 vCPUs (Intel Xeon), summing to 43 min.", "BoltzTraP2, band interpolation and Boltzmann transport (36 atoms, 18 bands, 451 irreducible k-points): 13 s on 4 vCPUs (AMD EPYC).", "Together these used 11 vCPU-hours."]}}